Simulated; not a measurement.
{"reaction": "Ag(mmp) → Ag + mmp", "what": "Loss of mmp from (1-methoxy-2-methyl-2-propoxo)silver as a radical, in the gas", "ligands": {"mmp": "1-methoxy-2-methyl-2-propoxo"}, "about": "Each species is calculated as one uncharged molecule in vacuum, in its lowest form found, whatever its form in a real solid, liquid or vapour. Molecules are chosen to fill series, and some have never been made.", "series": ["Loss of mmp from M(mmp) as a radical, in the gas", "Loss of X from AgX as a radical, in the gas"], "method": {"program": "The DFT code, in Gaussian basis sets, with all electrons and scalar relativity (X2C).", "structures": "Shapes, conformers and spins were searched with the learned potential OrbMol-v2. The lowest few of each spin were then relaxed in PBE0-D3(BJ), which also gave the harmonic vibrations. That used x2c-TZVPPall on C and H, and the energies' basis on other atoms.", "energies": "Single points on those structures, each with a search for lower electronic states, in x2c-TZVPPall (quadruple zeta from K on) with added diffuse functions, and with no counterpoise correction. Open shells are unrestricted, and so is a singlet where that lowers it. Each species has the spin that is lowest in ωB97M-V, which is the main method. ωB97M(2) is a double hybrid. Its second-order term can fail badly for a partly filled d shell, above all in the first row.", "CCSD(T)": "On restricted Hartree–Fock orbitals, in x2c-TZVPPall, plus MP2's change on going to x2c-QZVPPall with added diffuse functions. Hf to Hg instead have cc-pwCVTZ-PP and cc-pwCVQZ-PP, with core potentials. The valence is correlated, with any shells just under it, and the rest is frozen. It isn't extrapolated to a complete basis.", "thermal_terms": "An ideal gas at 1 bar, of rigid rotors with PBE0-D3(BJ)'s unscaled harmonic vibrations. The entropy of modes under about 100 cm⁻¹ is damped by Grimme's formula. Only one conformer counts, so entropies and free energies of floppy molecules are rough. All the methods share these terms, and the spin–orbit shift.", "charges_and_bond_orders": "Intrinsic charges and spin populations come from the DFT code's own form of intrinsic atomic orbitals, and bond orders are Wiberg–Mayer indices in similar orbitals.", "spin_orbit_coupling": "Its shift is that of self-consistent two-component PBE0, in a triple-zeta basis with spin–orbit core potentials on heavy atoms. A light degenerate radical has its first-order lowering instead, and a free F, Cl or Br atom has its hydride's shift plus that lowering (an atom's from the DFT code's built-in PBE atom)."}, "check_against_measurements": "This reaction counts as unchecked, as the check had too few cases like it. On 30 measured transition metals' bond enthalpies (nearly all to F, Cl or methyl, and none of them to Zr or Hf), ωB97M-V is off by a mean of 18 kJ/mol (4.8%), and passes the marks that were set beforehand.", "check_of_the_search": "Of 139 random reactions that were searched again, with 2.5 times the effort and other random starts, 0 of 263 species and 2 of 32 saddles came out over 4 kJ/mol lower. The largest fall in a barrier was 41 kJ/mol (13%). The reaction enthalpies moved by a mean of 0.1 kJ/mol (0.04%). That leaves out 1 whose repeat hadn't ended.", "products_less_reactants": {"enthalpy_at_298_K_kJ_per_mol": {"ωB97M-V": 216.0, "PBE0-D3(BJ)": 182.0, "r²SCAN-D4": 188.6, "ωB97M(2)": 214.8, "CCSD(T)": 219.2}, "agreement": "The 5 values agree on its sign. They span 37 kJ/mol, or 17% of ωB97M-V's.", "its_parts_kJ_per_mol": {"ωB97M-V electronic energy": 218.6, "spin–orbit shift": 0.6, "PBE0-D3(BJ) zero-point energy": -4.9, "heating to 298 K": 1.7}, "PBE0-D3(BJ)_entropy_at_298_K_J_per_mol_K": 130, "ωB97M-V_Gibbs_energy_at_1_bar_kJ_per_mol": {"298 K": 177, "500 K": 150, "700 K": 122}, "D3(BJ)_dispersion's_part_of_PBE0's_value_kJ_per_mol": 10.3}, "the_broken_bond_in_PBE0-D3(BJ)": {"ligand": "mmp", "binds": "by 2 of its 2 possible donor atoms", "distances_Å": {"Ag–O": [2.066, 2.571]}, "sum_of_those_bonds'_orders": 0.62, "ligand's_intrinsic_charge_e": -0.64, "ligand's_Bader_charge_e": -0.6, "electronic_energy_to_part_the_unrelaxed_fragments_kJ_per_mol": 199, "their_relaxation_afterwards_kJ_per_mol": {"the rest": 0, "the ligand": -16}}, "ceilings_on_the_rate": {"method": "A rough ceiling, as no path was searched: the equilibrium constant, times the rate at which the two products would rejoin if every collision of hard spheres 5 Å across did so, and at most kT/h. A barrier to rejoining, a change of spin or the need to line up makes the real rate lower, perhaps by powers of ten. It's the forward rate alone, in the high-pressure limit, so a small molecule at a reactor's pressure can be far slower, and a surface far faster. The rates aren't checked against measurements, and an error of 10 kJ/mol changes one 8-fold at 300 °C. The methods share their entropies, whose error can be tenfold too, and isn't in the spread.", "200 °C": {"log10_of_the_rate_per_s": {"ωB97M-V": -7.2, "PBE0-D3(BJ)": -3.5, "r²SCAN-D4": -4.2, "ωB97M(2)": -7.1, "CCSD(T)": -7.6}, "spread_across_methods_in_powers_of_ten": 4.1, "in_ωB97M-V": {"set_by": "the products' parting", "ΔH_kJ_per_mol": 216, "log10_of_the_prefactor_of_exp(−ΔH/RT)_per_s": 16.6}}, "300 °C": {"log10_of_the_rate_per_s": {"ωB97M-V": -3.0, "PBE0-D3(BJ)": 0.1, "r²SCAN-D4": -0.5, "ωB97M(2)": -2.9, "CCSD(T)": -3.3}, "spread_across_methods_in_powers_of_ten": 3.4, "in_ωB97M-V": {"set_by": "the products' parting", "ΔH_kJ_per_mol": 216, "log10_of_the_prefactor_of_exp(−ΔH/RT)_per_s": 16.6}}, "400 °C": {"log10_of_the_rate_per_s": {"ωB97M-V": -0.1, "PBE0-D3(BJ)": 2.5, "r²SCAN-D4": 2.0, "ωB97M(2)": 0.0, "CCSD(T)": -0.4}, "spread_across_methods_in_powers_of_ten": 2.9, "in_ωB97M-V": {"set_by": "the products' parting", "ΔH_kJ_per_mol": 216, "log10_of_the_prefactor_of_exp(−ΔH/RT)_per_s": 16.6}}}, "species": [{"species": "Ag(mmp)", "name": "(1-methoxy-2-methyl-2-propoxo)silver", "formula": "C5H11AgO2", "spin": "singlet", "spins_tried": ["singlet", "triplet"], "starts_relaxed": {"by the learned potential": 30, "by DFT, until clearly higher": 4}, "in_PBE0-D3(BJ)": {"bonds_to_the_centre": [{"ligand": "mmp", "count": 1, "binds": "by 2 of its 2 possible donor atoms", "distances_Å": {"Ag–O": [2.066, 2.571]}, "sum_of_those_bonds'_orders": 0.62, "ligand's_intrinsic_charge_e": -0.64}], "angles_degrees": {"O–Ag–O": [76]}, "centre's_charge_e": {"intrinsic": 0.64, "Bader": 0.6}, "dipole_moment_D": 4.19, "highest_filled_level_eV": -5.96, "orbital_gap_eV": 3.64, "zero_point_energy_kJ_per_mol": 413.5, "entropy_at_298_K_J_per_mol_K": 426, "strongest_harmonic_infrared_bands_[cm⁻¹,km/mol]": [[1164, 128], [1198, 65], [3001, 86], [3042, 88], [3122, 55]], "atoms_Å": "Ag 0.000 0.000 0.000; O -0.691 1.623 1.076; C 0.063 1.876 2.210; C -0.678 2.925 3.038; C 1.457 2.397 1.851; C 0.192 0.625 3.089; O 0.858 -0.411 2.388; C 0.916 -1.603 3.124; H -0.790 3.832 2.443; H -0.144 3.175 3.960; H -1.675 2.562 3.290; H 1.353 3.278 1.216; H 2.041 2.667 2.735; H 2.015 1.638 1.296; H -0.815 0.287 3.365; H 0.755 0.851 4.005; H -0.089 -1.977 3.360; H 1.441 -2.344 2.520; H 1.462 -1.461 4.064"}}, {"species": "Ag", "name": "silver atom", "formula": "Ag", "spin": "doublet", "⟨S²⟩_in_ωB97M-V": 0.75, "in_PBE0-D3(BJ)": {"centre's_intrinsic_spin_population": 1.0, "dipole_moment_D": 0.0, "highest_filled_level_eV": -5.29, "orbital_gap_eV": 2.48, "zero_point_energy_kJ_per_mol": 0.0, "entropy_at_298_K_J_per_mol_K": 173, "atoms_Å": "Ag 0.000 0.000 0.000"}}, {"species": "mmp", "name": "1-methoxy-2-methyl-2-propoxyl radical", "formula": "C5H11O2", "smiles": "COCC(C)(C)[O]", "spin": "doublet", "⟨S²⟩_in_ωB97M-V": 0.755}], "run_times": ["search over shapes, conformers and spins, with the learned potential OrbMol-v2, 2 runs (18 to 19 atoms): 52 to 54 s each on 4 vCPUs (AMD EPYC, Intel Xeon).", "PBE0-D3(BJ) relaxations and vibrations, in the DFT code, 2 runs (18 to 19 atoms): 111 to 541 s each on 8 vCPUs (AMD EPYC).", "single points in four functionals, with PBE0's charges and bond orders, in the DFT code, 2 runs (18 to 19 atoms): 78 to 390 s each on 8 vCPUs (AMD EPYC).", "PBE0-D3(BJ) relaxations and vibrations, in the DFT code (1 atoms): 11 s on 4 vCPUs (AMD EPYC).", "single points in four functionals, with PBE0's charges and bond orders, in the DFT code (1 atoms): 19 s on 4 vCPUs (AMD EPYC).", "PBE0 single points without and with spin–orbit coupling, in the DFT code (19 atoms): 32 s on 8 vCPUs (Intel Xeon).", "CCSD(T) in a triple-zeta basis, and MP2 in a quadruple-zeta one, in the DFT code, 2 runs (18 to 19 atoms): 768 to 1,728 s each on 16 vCPUs (AMD EPYC).", "PBE0 single points without and with spin–orbit coupling, in the DFT code, 2 runs (1 to 18 atoms): 4 to 130 s each on 4 vCPUs (AMD EPYC).", "CCSD(T) in a triple-zeta basis, and MP2 in a quadruple-zeta one, in the DFT code (1 atoms): 6 s on 4 vCPUs (AMD EPYC).", "PBE0-D3(BJ) single points of the two unrelaxed fragments, in the DFT code (18 atoms): 21 s on 4 vCPUs (AMD EPYC)."]}